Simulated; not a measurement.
{"material": "P6₃/mmc Ti₃AlC₂(0001) on Pm-3m SmRh(111)", "family": "joints between two conductors", "design": {"substrate": "SmRh", "film": "Ti3AlC2", "fit": 1}, "method": "One abrupt interface between two stoichiometric slabs in vacuum, at 0 K, with the film strained to the substrate. Indices are on the axes of each space group's standard setting. Each crystal was relaxed beforehand in r²SCAN+rVV10 in VASP. The learned potential PET-MAD ranked its faces and endings, and with D3 chose the arrangement, and but for magnetic metals and some other magnets set the film's thinning and inner displacements and each slab's far face, which DFT holds as they are. r²SCAN+rVV10 in our DFT code (PAW, 480 eV, dipole correction) relaxed up to 6 Å on each side of the interface, and the same atoms of each slab alone, for up to three pairs of endings. The values are those of the pair with the highest work of separation less the cost of its two cuts, which is the potential's less what the bare slabs gain in DFT.", "check_against_measurements": {"summary": "The works were compared with published values for 30 pairs. The 6 pairs of solid elements, whose values rest on estimated surface energies, were 0.27 J/m² off (root mean square), but the 24 of a metal on a carbide, nitride or boride, mostly measured as liquid drops and then raised by 28% (the median by which the solid metals' calculated surface energies exceed their liquids' measured surface tensions), were 1.3 J/m² too high on average, and their differences hardly beat predicting none (1.15 against 1.26 J/m²). The work functions of 41 faces, nearly all of elements, were 0.31 eV off, and 0.11 eV too low on average. Works between other compounds, and the distance, are unchecked. About a fifth of the library was added after this comparison: most of its magnets, ordered alloys and semimetals, every crystal of over 24 atoms, and those with Pr, Nd or a noble gas.", "properties": {"work of separation": {"bar": "missed, with an error in a change of 1.18 J/m², against a bar of 0.45 and 1.44 for predicting no change", "least_change_taken_as_resolved": "1.45 J/m²"}, "contact potential": {"bar": "missed, with an error in a change of 0.41 eV, against a bar of 0.30 and 0.82 for predicting no change", "least_change_taken_as_resolved": "0.45 eV"}}}, "known_limit": "Where our DFT code holds a lanthanide's 4f shell in the core, it uses pslibrary's PAW files with an added f projector. That projector was set by agreement with VASP, so a repeat in VASP isn't wholly independent.", "warnings": ["The 4f electrons of Sm are held in the core, as for a trivalent atom, by pslibrary's PAW files with an added f projector that was set by agreement with VASP.", "Nothing tests how far the two crystals would react in time, or whether this interface could be grown. Other faces, endings or oxygen contents can give very different values."], "caution": "Some of these results are doubtful; see the notes after them.", "substrate": {"formula": "SmRh", "space_group": "Pm-3m", "lattice_lengths_A": [3.468, 3.468, 3.468], "face": "(111)", "cells_in_the_ending": 1, "outer_planes_before_relaxing": "Rh, Sm at 1.0 Å, Rh at 2.0 Å", "on_the_relaxed_bare_face": "each element's outermost atom lies at a depth of 0.0 Å for Rh and 0.3 Å for Sm", "bare_work_function_eV": 3.8}, "film": {"formula": "Ti3AlC2", "space_group": "P6_3/mmc", "lattice_lengths_A": [3.067, 3.067, 18.604], "face": "(0001)", "cells_in_the_ending": 1, "outer_planes_before_relaxing": "Al, Ti at 2.3 Å", "on_the_relaxed_bare_face": "each element's outermost atom lies at a depth of 0.0 Å for Al, 2.2 Å for Ti and 3.2 Å for C", "note": "The lattice lengths are the unstrained crystal's, and the bare levels the strained film's.", "bare_work_function_eV": 4.41}, "fit": "7 cells of Ti₃AlC₂(0001) on 3 of SmRh(111), with [1-540] along [1-21], in 62.5 Å² and 120 atoms; the film is strained by +4.7% and +4.7% in the plane and −2.5% along its normal", "values": {"work_of_separation_J_per_m2": 3.52, "shortest_distance_across_A": 2.39, "contact_potential_eV": 0.61}, "standard_errors": {"work_of_separation_J_per_m2": 0.05, "contact_potential_eV": 0.05, "shortest_distance_across_A": 0.02}, "definitions": {"work_of_separation_J_per_m2": "The energy to part the interface into two relaxed slabs, with the film still strained.", "shortest_distance_across_A": "The shortest distance between an atom of the substrate and one of the film.", "contact_potential_eV": "The film's work function less the substrate's, on the bare faces that join.", "standard_errors": "Rough allowances for tied endings, a field in a slab, charge in r²SCAN's bands or a semimetal's gap on the k-mesh. They aren't statistical, and leave out the method's own error."}, "search": ["the learned potential PET-MAD, with D3's dispersion, relaxed 64 placings of 4 pairs of endings, and has a work of separation of 3.78 J/m² for this one", "SmRh ends, before relaxing and in one cell of its face, in Rh, Sm at 1.0 Å, Rh at 2.0 Å", "Ti₃AlC₂ ends, before relaxing and in one cell of its face, in Al, Ti at 2.3 Å", "the potential has no spin, and was given Y in place of Sm"], "other_endings": ["in the same DFT with Ti₃AlC₂ ending in Ti, C at 1.1 Å, Ti at 2.4 Å, which ranks 0.06 J/m² behind: contact potential +0.71 eV and work of separation 3.41 J/m², with a bare work function of 4.51 eV for Ti₃AlC₂ and Ti–Rh nearest across (its joined cell's furthest atom, of Rh, moved 0.45 Å)", "in the same DFT with SmRh ending in Sm, Rh at 1.0 Å, Sm at 2.0 Å, which ranks 1.19 J/m² behind: contact potential +1.82 eV and work of separation 2.35 J/m², with a bare work function of 2.59 eV for SmRh and Al–Rh nearest across (its joined cell's furthest atom, of Al, moved 1.44 Å; less sure, for a rearranged joined cell)", "another pair of endings ties with the first, in this ranking or in the potential's alone, so its values could have come first"], "bonding": "shortest distance across 2.39 Å (Al–Rh, the film's atom first); contacts within 1.17 times their covalent radii and 0.7 Å of both atoms' shortest: Al–Rh 25.6 per nm² at 2.39–2.68 Å, Al–Sm 9.6 per nm² at 2.98–3.05 Å", "structure": {"cell_A": [[0.0, 8.495, 0.0], [-7.357, -4.248, 0.0], [0.0, 0.0, 40.96]], "symbols": "Sm Rh Sm Rh Sm Rh Sm Rh Sm Rh Sm Rh Sm Rh Sm Rh Sm Rh Sm Rh Sm Rh Sm Rh Sm Rh Sm Rh Sm Rh Sm Rh Sm Rh Sm Rh Ti C Ti C Ti Al Ti C Ti C Ti Al Ti C Ti C Ti Al Ti C Ti C Ti Al Ti C Ti C Ti Al Ti C Ti C Ti Al Ti C Ti C Ti Al Ti C Ti C Ti Al Ti C Ti C Ti Al Ti C Ti C Ti Al Ti C Ti C Ti Al Ti C Ti C Ti Al Ti C Ti C Ti Al Ti C Ti C Ti Al", "substrate_atoms": 36, "positions_from_the_learned_potential_A": [[-4.91, 0.0, 6.63], [-4.91, 2.83, 7.64], [-2.45, 1.41, 8.52], [-4.91, -0.0, 9.4], [-4.9, 2.83, 10.45], [-2.45, 1.42, 11.36], [-4.9, -0.0, 12.31], [-4.94, 2.8, 13.34], [-2.38, 1.54, 14.28], [-4.9, 0.0, 14.98], [-5.04, 2.55, 16.19], [-2.02, 1.79, 17.15], [-0.0, 0.0, 6.63], [-0.0, 2.83, 7.64], [-4.9, 5.66, 8.52], [-0.0, 8.49, 9.4], [-7.36, -1.42, 10.45], [-4.9, 5.66, 11.36], [-7.35, 4.25, 12.38], [-7.31, -1.43, 13.34], [-4.83, 5.54, 14.29], [-7.35, -4.24, 15.36], [-7.04, -1.39, 16.19], [-4.78, 5.11, 17.15], [-2.45, 4.25, 6.63], [-2.46, 7.08, 7.64], [-7.36, 1.41, 8.52], [-2.45, 4.25, 9.4], [-2.45, 7.08, 10.45], [-7.36, 1.42, 11.36], [-2.45, 4.25, 12.37], [-2.46, -1.36, 13.34], [-0.14, 5.67, 14.28], [-2.45, 4.25, 15.43], [-2.62, -1.15, 16.19], [-0.53, 5.84, 17.15], [-2.44, 4.25, 34.33], [-0.69, 4.85, 33.46], [-2.09, 6.07, 32.12], [-2.44, 4.25, 30.88], [-0.69, 4.85, 29.86], [-2.09, 6.07, 27.61], [-0.69, 4.85, 25.37], [-2.44, 4.25, 24.34], [-2.08, 6.09, 23.09], [-0.68, 4.88, 21.85], [-2.44, 4.25, 20.92], [-2.65, 5.79, 18.64], [-4.55, 1.82, 34.33], [-2.79, 2.43, 33.46], [-4.2, 3.64, 32.12], [-4.55, 1.82, 30.88], [-2.79, 2.43, 29.86], [-4.2, 3.64, 27.61], [-2.79, 2.43, 25.37], [-4.55, 1.82, 24.34], [-4.22, 3.65, 23.09], [-2.78, 2.41, 21.84], [-4.56, 1.8, 20.86], [-3.68, 3.3, 18.64], [-1.39, 1.21, 34.33], [-7.0, -2.43, 33.46], [-1.04, 3.03, 32.12], [-1.39, 1.21, 30.88], [-7.0, -2.43, 29.86], [-1.04, 3.03, 27.61], [-7.0, -2.43, 25.37], [-1.39, 1.21, 24.34], [-1.04, 3.01, 23.09], [-7.0, -2.46, 21.75], [-1.42, 1.25, 20.7], [-1.01, 3.65, 18.65], [-6.65, -0.61, 34.33], [-4.9, -0.0, 33.46], [-6.3, 1.21, 32.12], [-6.65, -0.61, 30.88], [-4.9, -0.0, 29.86], [-6.3, 1.21, 27.61], [-4.9, -0.0, 25.37], [-6.65, -0.61, 24.34], [-6.32, 1.23, 23.09], [-4.9, 0.0, 21.88], [-6.63, -0.6, 20.86], [-6.12, 1.04, 18.66], [-3.5, -1.21, 34.33], [-1.74, -0.61, 33.46], [-3.15, 0.61, 32.12], [-3.5, -1.21, 30.88], [-1.74, -0.61, 29.86], [-3.14, 0.61, 27.61], [-1.74, -0.61, 25.37], [-3.5, -1.21, 24.34], [-3.12, 0.62, 23.09], [-1.72, -0.59, 21.75], [-3.51, -1.19, 20.86], [-3.39, 0.54, 18.66], [-0.34, 6.67, 34.33], [-5.95, 3.03, 33.46], [-7.35, 4.25, 32.12], [-0.34, 6.67, 30.88], [-5.95, 3.03, 29.86], [-7.35, 4.25, 27.61], [-5.95, 3.03, 25.37], [-0.34, 6.67, 24.34], [-7.35, 4.25, 23.02], [-5.98, 3.05, 21.75], [-0.36, 6.64, 20.7], [-7.34, 4.25, 17.97], [-5.6, 4.85, 34.33], [-3.85, 5.46, 33.46], [-5.25, -1.82, 32.12], [-5.6, 4.85, 30.88], [-3.85, 5.46, 29.86], [-5.25, -1.82, 27.61], [-3.85, 5.46, 25.37], [-5.6, 4.85, 24.34], [-5.25, -1.84, 23.09], [-3.87, 5.46, 21.84], [-5.56, 4.86, 20.7], [-5.19, -1.56, 18.66]], "relaxed_positions_A": [[-4.91, 0.0, 6.63], [-4.91, 2.83, 7.64], [-2.45, 1.41, 8.52], [-4.91, -0.0, 9.4], [-4.9, 2.83, 10.45], [-2.45, 1.42, 11.36], [-4.9, -0.0, 12.36], [-4.96, 2.78, 13.41], [-2.32, 1.72, 14.51], [-4.9, -0.0, 14.93], [-5.11, 2.4, 16.38], [-1.87, 1.67, 17.49], [-0.0, 0.0, 6.63], [-0.0, 2.83, 7.64], [-4.9, 5.66, 8.52], [-0.0, 8.49, 9.4], [-7.36, -1.42, 10.45], [-4.9, 5.66, 11.36], [-7.35, 4.25, 12.53], [-7.28, -1.42, 13.41], [-4.7, 5.41, 14.52], [-7.34, -4.25, 15.6], [-6.89, -1.37, 16.38], [-4.97, 5.01, 17.49], [-2.45, 4.25, 6.63], [-2.46, 7.08, 7.64], [-7.36, 1.41, 8.52], [-2.45, 4.25, 9.4], [-2.45, 7.08, 10.45], [-7.36, 1.42, 11.36], [-2.45, 4.25, 12.33], [-2.46, -1.31, 13.42], [-0.32, 5.62, 14.51], [-2.46, 4.21, 16.61], [-2.69, -1.01, 16.38], [-0.54, 5.99, 17.47], [-2.46, 4.24, 34.56], [-0.71, 4.84, 33.68], [-2.11, 6.06, 32.34], [-2.46, 4.24, 31.11], [-0.71, 4.84, 30.09], [-2.11, 6.06, 27.84], [-0.71, 4.84, 25.6], [-2.46, 4.24, 24.57], [-2.09, 6.07, 23.31], [-0.7, 4.86, 22.05], [-2.45, 4.24, 21.11], [-2.76, 5.73, 18.79], [-4.56, 1.81, 34.56], [-2.81, 2.42, 33.68], [-4.21, 3.63, 32.34], [-4.56, 1.81, 31.11], [-2.81, 2.42, 30.09], [-4.21, 3.63, 27.84], [-2.81, 2.42, 25.6], [-4.56, 1.81, 24.57], [-4.23, 3.64, 23.31], [-2.79, 2.4, 22.05], [-4.56, 1.79, 21.06], [-3.61, 3.22, 18.81], [-1.41, 1.2, 34.56], [-7.01, -2.44, 33.68], [-1.06, 3.02, 32.34], [-1.41, 1.2, 31.11], [-7.01, -2.44, 30.09], [-1.06, 3.02, 27.84], [-7.01, -2.44, 25.6], [-1.41, 1.2, 24.57], [-1.05, 3.0, 23.31], [-7.01, -2.47, 21.95], [-1.44, 1.23, 20.91], [-1.01, 3.73, 18.82], [-6.66, -0.62, 34.56], [-4.91, -0.01, 33.68], [-6.31, 1.2, 32.34], [-6.66, -0.62, 31.11], [-4.91, -0.01, 30.09], [-6.31, 1.2, 27.84], [-4.91, -0.01, 25.6], [-6.66, -0.62, 24.57], [-6.33, 1.22, 23.31], [-4.91, -0.01, 22.09], [-6.64, -0.6, 21.05], [-6.12, 1.02, 18.91], [-3.51, -1.22, 34.56], [-1.76, -0.62, 33.68], [-3.16, 0.6, 32.34], [-3.51, -1.22, 31.11], [-1.76, -0.62, 30.09], [-3.16, 0.6, 27.84], [-1.76, -0.62, 25.6], [-3.51, -1.22, 24.57], [-3.14, 0.6, 23.31], [-1.73, -0.6, 21.96], [-3.53, -1.21, 21.06], [-3.43, 0.52, 18.91], [-0.36, 6.66, 34.56], [-5.96, 3.02, 33.68], [-7.37, 4.24, 32.34], [-0.36, 6.66, 31.11], [-5.96, 3.02, 30.09], [-7.36, 4.24, 27.84], [-5.96, 3.02, 25.6], [-0.36, 6.66, 24.57], [-7.36, 4.24, 23.24], [-5.99, 3.04, 21.96], [-0.36, 6.63, 20.91], [-7.35, 4.22, 18.25], [-5.61, 4.84, 34.56], [-3.86, 5.45, 33.68], [-5.26, -1.83, 32.34], [-5.61, 4.84, 31.11], [-3.86, 5.45, 30.09], [-5.26, -1.83, 27.84], [-3.86, 5.45, 25.6], [-5.61, 4.84, 24.57], [-5.26, -1.85, 23.31], [-3.88, 5.45, 22.04], [-5.58, 4.86, 20.91], [-5.19, -1.56, 18.9]], "largest_force_eV_per_A": 0.015}, "notes_on_the_results": {"warnings": ["The joined cell has rearranged, moving an atom of Rh in SmRh by 1.2 Å, and another search could end elsewhere."]}, "run_times": ["structure search with the learned potential PET-MAD and D3 (120 atoms): 166 s on 16 vCPUs (Intel Xeon).", "r²SCAN+rVV10 relaxation of a slab in our DFT code (120 atoms): 1,000 s on 16 vCPUs (AMD EPYC).", "r²SCAN+rVV10 single point of a slab in our DFT code (120 atoms): 993 s on 16 vCPUs (AMD EPYC).", "r²SCAN+rVV10 relaxation of a slab in our DFT code, 6 runs (36 to 120 atoms): 35 to 324 s each on 16 vCPUs (AMD EPYC, Intel Xeon).", "r²SCAN+rVV10 single point of a slab in our DFT code, 6 runs (36 to 120 atoms): 33 to 308 s each on 16 vCPUs (AMD EPYC, Intel Xeon)."]}